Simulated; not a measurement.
{"formula": "SnVO4", "space_group": "I4_1md", "property": "magnetic ground state among collinear orders", "method": {"name": "r²SCAN+U (U = 1 eV on V)", "program": "dft", "known_error": "On oxides and halides with a U in our tests, it told rightly whether a magnet has a net moment or is an antiferromagnet in 158 of 184, missed measured ordered moments by 0.3 μB on average, and gave an order to 10 of 11 that really have none."}, "notes": ["The moments are spins alone, and a site's is that within a sphere whose radius is about 0.4 of its atom's shortest bond.", "A label such as O2 counts that element's sites, in the structure's order.", "The values with spin–orbit coupling rest on a further run, with no atom moved and the spins started along c. All the others leave it out.", "A U can give moments to a compound with one d electron that really has none, as it does the metal SrVO₃, and VO₂, whose ions really pair."], "caution": "Some of these results are doubtful; see the notes after them.", "values": {"magnetic_order": "antiferromagnetic", "kind_of_order_is_decided_in_this_method": true, "net_moment_μB_per_formula_unit": 0.0, "site_moments_μB": {"V": [0.84, -0.84], "O2": [0.04, -0.04]}, "with_spin_orbit": {"sizes_of_spin_moments_μB": {"V": 0.84}}, "without_it_on_the_same_k_points": {"sizes_of_spin_moments_μB": {"V": 0.84}}, "list_of_orders": [{"order": "the ground state's order (spins opposed in 1/4 of the V–V pairs at 3.61 Å, half at 5.55 Å and 3/4 at 7.44 Å)", "energy_meV_per_magnetic_atom": -0.9}, {"order": "parallel spins", "energy_meV_per_magnetic_atom": 0}, {"order": "spins opposed in half of the V–V pairs at 3.61 Å, half at 5.55 Å and half at 7.44 Å", "energy_meV_per_magnetic_atom": 1.8}, {"order": "spins opposed in half of the V–V pairs at 3.61 Å, all at 5.55 Å and half at 7.44 Å", "energy_meV_per_magnetic_atom": 1.9}, {"order": "spins opposed in all of the V–V pairs at 3.61 Å, none at 5.55 Å and all at 7.44 Å", "energy_meV_per_magnetic_atom": 3.1}]}, "structure": {"cell": {"a": 6.512, "c": 6.206}, "sites": [["Sn", "4a", 0, 0, 0], ["V", "4a", 0, 0, 0.4977], ["O", "8b", 0, 0.1907, 0.2625], ["O", "8b", 0, 0.2028, 0.7421]], "relaxed_in": "r²SCAN+U (U = 1 eV on V)", "starting_structure": "a calculated one from the Alexandria database"}, "ground_state": {"method": "r²SCAN+U", "program": "dft", "energy_above_hull_meV_per_atom": 37}, "notes_on_the_results": {"notes": ["By their coarse meshes of k-points, the list's energies can be several meV off.", "Another structure of this formula, one from the Materials Project in space group Cmmm, lies 13 meV per atom below the crystal.", "Spins are opposed in 1/4 of the V–V pairs at 3.61 Å. The spins form (101) layers 1.1 to 3.4 Å apart, two up and two down.", "This is the lowest state found from eight collinear starts. The list's distances and energies, per V, are from rougher runs with fewer k-points, on the structure relaxed from parallel spins. With the full k-points, and relaxed only where that promised a gain, this state lies 1.0 meV per V below parallel spins. The list leaves out further states, from +2.1 up.", "The electrons with a U may settle in several states, and this is the lowest that a search found in this cell."]}}